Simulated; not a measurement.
{"formula": "ZrGeO4", "space_group": "I4_1/a", "property": "point defect", "of": {"defect": "interstitial O"}, "method": {"name": "HSE06 supercell at one k-point, with the atoms held where r²SCAN left them after a search in PBEsol, and corrected for its size", "program": "VASP 6.6.1, with our DFT code for the band gap and the permittivities, and pydefect 0.10.1 for the correction", "known_error": "This sort of defect wasn't checked systematically, but donors' levels deeper than 0.1 eV were 0.3 eV from measured ones on average, and anion vacancies' 0.5 eV."}, "notes": ["Charges from +2 to −2 were calculated, in a supercell of 96 atoms whose images lie 9.7 Å apart. There, at one mean-value k-point, away from Γ, VASP relaxed 17 defect structures with PBEsol, and then, with r²SCAN, the best at each charge that the defect held. A relaxation stops, often at its first step in the second functional, once it is predicted to gain under 4 meV more in the first or 8 meV in the second, and that gain is counted. One that runs out of steps may have up to 50 meV left. The size correction (after Kumagai and Oba) uses a static permittivity of 14.5 to 18.4 by axis.", "Only its likeliest places were calculated, so a lower one may have been missed. Only the nearest neighbours are listed, so longer bonds may be left out.", "The remaining notes are on the crystal's structure and ground state.", "The gap in r²SCAN is typically 20 to 30% too narrow, by our tests."], "caution": "Some of these results are doubtful; see the notes after them.", "values": {"host_band_gap_eV": 5.78, "stable_charges": [2, 0, -2], "further_charges_may_be_stable": true, "transition_levels": [{"charges": "+2/0", "above_valence_band_eV": 0.97, "below_conduction_band_eV": 4.8}, {"charges": "0/-2", "above_valence_band_eV": 2.95, "below_conduction_band_eV": 2.83}]}, "structure": {"origin_choice": 2, "cell": {"a": 4.872, "c": 10.595}, "sites": [["Zr", "4a", 0, 0.25, 0.125], ["Ge", "4b", 0, 0.25, 0.625], ["O", "16f", 0.172, 0.0166, 0.2935]], "relaxed_in": "r²SCAN", "starting_structure": "a measured one from the Crystallography Open Database"}, "ground_state": {"method": "r²SCAN", "program": "our DFT code", "energy_above_hull_meV_per_atom": 0, "magnetic_order": "none"}, "notes_on_the_results": {"notes": ["VASP then ran HSE06 on five of the defect's structures and on the perfect cell, with the atoms held. Those are the states that were stable in r²SCAN or might become so, and the hybrid hasn't tested any other charge. The valence-band top is the perfect cell's highest level, moved by r²SCAN's step from its k-point to the true top, and the gap of 5.8 eV is HSE06's by our DFT code.", "As the Fermi level rises through the gap, the defect's charge goes from +2 to 0, then −2. (+2/0) lies 0.97 eV above the valence-band top and 4.80 eV below the conduction-band bottom. It takes more than one electron at once, but there the charge +1 lies 0.03 eV higher, so near that a negative U isn't shown. (0/−2) lies 2.95 eV above the valence-band top and 2.83 eV below the conduction-band bottom. It takes more than one electron at once (negative U), and there the charge −1 lies 0.76 eV higher.", "Counting from the valence-band top, the study from r²SCAN's energies, in the same gap, has (+2/+1) at 0.78 eV; (+1/0) at 1.11 eV; (0/−2) at 2.82 eV.", "At a charge of −2, it has 2 Ge at 1.90 to 1.92 Å, 2 O at 2.29 Å and 2 Zr at 2.33 to 2.50 Å. At a charge of 0, it has 1 O at 1.46 Å. At a charge of +2, it has 2 O at 1.42 to 1.55 Å.", "At a charge of +1, HSE06 leaves a force of 2.1 eV/Å, net of any in the perfect cell, on an atom of a localised state that misses being stable by 0.03 eV, so that state might gain up to some tenths of an eV by relaxing.", "HSE06 often makes so wide a gap too narrow, by a few tenths of an eV or, in the widest, by over 2 eV, so levels may lie further from one edge or both than is given, and one just inside the true gap may be missed."]}, "run_times": {"this_property": ["Our DFT code, r²SCAN single point (12 atoms, 75 k-points): 4 s on 4 vCPUs (Intel Xeon).", "Our DFT code, HSE06 single point with band energies (12 atoms, 4×4×4 k-mesh, bands at 4 k-points): 38 s on 16 vCPUs (AMD EPYC).", "Our DFT code, r²SCAN single point with band energies (12 atoms, 147 k-points, bands at 4 k-points): 8 s on 4 vCPUs (AMD EPYC).", "Our DFT code, r²SCAN DFPT Γ-point phonons, permittivity and Born charges with their ground state (12 atoms, 75 k-points, further k-points of its own for the field's response): 14 s on 16 vCPUs (AMD EPYC).", "pydefect, finite-size charge corrections, 20 runs: 2 to 3 s each on 4 vCPUs, summing to 45 s.", "Its runs, timed or not, include those on the perfect crystal, and the semilocal search for the defect's structures."]}}